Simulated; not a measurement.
{"step": "Ru(Me-amd)2(CO)2* → Ru(CH3NC(CH3)NCH2)(Me-amd)(CO)2* + H*", "covered_by": "CO*, 9 in the cell, or 5.7 a nm²", "abbreviations": {"Me-amd": "N,N'-dimethylacetamidinate, C4H9N2"}, "face": "Ru(0001)", "about": "Part of a network of reactions for the thermal atomic layer deposition of Ru on itself. The slab was cut from the crystal at rev-vdW-DF2's lattice (a = 2.711, c = 4.276 Å), and is 6.4 Å thick, with its lowest 50% of atoms held. In rev-vdW-DF2's tests of this slab with Cl, CO and an adatom, a finer k-mesh than the energies' moved an energy of adsorption by up to 0.01 eV (0.5%), a wider cell (where the site was the same) by 0.01 eV (0.6%), and more held layers by 0.07 eV (3.3%), where the percentages are of those energies' mean size.", "method": "Plane-wave PAW DFT in our DFT code. rev-vdW-DF2 made the structures and vibrations, from starts that learned potentials proposed, and r²SCAN+rVV10, optB88-vdW and RPBE are single points on those structures. optB88-vdW is close kin to rev-vdW-DF2, so their agreement shows little. RPBE has no dispersion, so it binds large fragments too weakly, to the slab and to each other. A star marks what is adsorbed. Energies are electronic, with no zero-point energy unless they say so. PET-MAD ran with D3 dispersion. The slab is Ru100, with its lowest 50 atoms held, in a cell of 1.59 nm² by 25 Å, with a dipole correction. Its k-mesh is 2×2 shifted for structures and 3×3 shifted for energies, which are extrapolated from a Gaussian smearing of 0.2 eV. Each energy had a search for lower electronic states. rev-vdW-DF2's also tested for a magnet, and the other methods have spin only where it found one. In a bond or a structure the slab's atoms are marked (s) and the layer's (l), and z is from the slab's highest atom under the layer alone. Atoms count as bonded within 1.22 times the sum of their covalent radii plus 0.1 Å, and hollows of different stacking aren't told apart. Wavenumbers are with the slab held still, so by the reduced mass the stretch of a bond to one of its atoms is too low, by up to about half where that atom is much the lighter. The layer is held still too, so the stretch of a heavy atom's bond to one of its light atoms can be several times too low. The layer's copies are spectators, and whatever the equation names is added to them. Every structure has that same count, which stay whole on the slab but are arranged anew, and its energy is taken against the layer alone, as its own search arranged it, which needn't be the lowest way. What is added can squeeze the spectators into the rest of a small cell, which can cost more than on a wide face at this coverage. Only a metal atom that is added, bare or in a complex, may bond to spectators, and not if one of its ligands is their like. Any other bond to one counts as another species, and so as another step. Whether such a layer would form, or last at a process's temperature, isn't tested here. Each reactant and product is at its lowest found, in a cell of its own with the whole layer. But Ru(Me-amd)2(CO)2* was sought by landing the free molecule, so a lower form may lie behind a barrier. A path may pass through such a form, and the values still count from the given one.", "the_layer_alone_in_rev-vdW-DF2": {"copies_by_their_bonds": {"C to 1 Ru": 8, "C to 3 Ru": 1}}, "search": "The learned potential PET-MAD began 18 scans and 40 guesses with the bonds half made, tried tops in 112 further arrangements of the spectators, and refined the lowest. A further search put DFT's top on the clean face among the spectators. Another search began from a low pose of Ru(Me-amd)2(CO)2* that DFT had relaxed. DFT tried only the lowest few paths, and a lower one may exist. Moves between sites, of the spectators too, are taken to be faster than the step.", "known_errors": ["Against 15 barriers of small molecules on Ru, Rh, Ir and NiAl, derived from measurements (three are those of functionals that match molecular beams, one of them RPBE), the mean absolute error was 0.41 eV (46% of the mean size) in rev-vdW-DF2, 0.50 (55%) in r²SCAN+rVV10, 0.35 (39%) in optB88-vdW and 0.16 (18%) in RPBE. On average rev-vdW-DF2 put the 7 from the gas 0.56 eV (77%) too low, the 5 splittings on the surface 0.29 eV (31%) too low and the 3 recombinations 0.28 eV (22%) too high. In rev-vdW-DF2, 29 differences between them of over 0.2 eV (0.87 on average) were 58% off, and 86% had the right sign. So rev-vdW-DF2 missed our pass mark (0.2 eV and 25%, with differences under 50% off and 85% right in sign). RPBE met it. Trends between faces are barely tested. No measured case had a halogen, a precursor or a large ligand, or was on Mo or a silicide.", "In all 26 whole reactions that were checked against tabulated enthalpies (of metal halides, carbonyls and RuO₄), all four methods put the way from the gaseous precursor to the film too far uphill, by a mean 1.6 to 1.9 eV a molecule (47% to 57% of the mean size). Their spread doesn't show this error, and how it's shared among the steps is unknown.", "That check is of clean faces. Among spectators only two values were checked, water's binding among O on Ru and CO's barrier to burning among O on Rh (with 0.44 of a layer, against the measured 0.5), and the mean absolute error was 0.18 eV (20% of the mean size) in rev-vdW-DF2, 0.33 (37%) in r²SCAN+rVV10, 0.18 (21%) in optB88-vdW and 0.27 (30%) in RPBE. These are too few for a pass.", "A lower arrangement may exist. A fragment that is no step's reactant has seldom had such a start.", "Of 161 random states and tops on covered faces, a search twice as long from another seed found one lower by over 0.1 eV for 29 (18%), by 1.12 eV at most, and only a higher one for 25. It found one for 1 of the 2 that had none.", "In 14 random cases with no spin in the narrower cells, VASP's r²SCAN+rVV10 gave the saddles' heights over their two ends within 0.008 eV of this program's on average (1.0% of their mean size), and 0.04 eV at worst."], "outcome": "The top is a saddle that was converged on DFT's forces, with a negative curvature along its mode. DFT relaxations from its two sides gave the structures before and after it. Those could stop at 0.05 eV/Å, so either may be a shelf and no true minimum.", "top_above_the_reactants_eV": {"covered": {"rev-vdW-DF2": 0.53, "r²SCAN+rVV10": 0.64, "optB88-vdW": 0.65, "RPBE": 0.62, "range": "0.12 eV, 20% of their mean size (0.12 eV without RPBE)"}, "clean": {"rev-vdW-DF2": 0.41, "r²SCAN+rVV10": 0.45, "optB88-vdW": 0.49, "RPBE": 0.46}}, "top_above_the_free_molecule_eV": {"covered": {"rev-vdW-DF2": -4.03, "r²SCAN+rVV10": -4.62, "optB88-vdW": -3.63, "RPBE": 1.89, "range": "6.51 eV, 184% of their mean size (0.99 eV without RPBE)", "signs": "differ, but only by RPBE's"}, "clean": {"rev-vdW-DF2": -4.31, "r²SCAN+rVV10": -5.08, "optB88-vdW": -4.12, "RPBE": -0.32}}, "rise_of_the_top_from_the_clean_face_eV": {"rev-vdW-DF2": 0.28, "r²SCAN+rVV10": 0.45, "optB88-vdW": 0.49, "RPBE": 2.21, "range": "1.93 eV, 225% of their mean size (0.21 eV without RPBE)", "signs": "agree"}, "entrance": "PET-MAD pressed the molecule through the layer onto the slab and lifted it off in several ways, and DFT relaxed only the highest point of the lowest one or two, with the height of its centre held and springs that keep its bonds from stretching far, which can raise it. A point whose layer then moved by over 0.8 Å is passed over, so the easiest way in may be lower. It lay 3.2 Å from the slab, and at -0.77 eV against the free molecule in rev-vdW-DF2. So no clear barrier over the gas was seen, but the potential may hide one further in. The layer moved by up to 0.7 Å in that relaxation, so a point further in may lie higher.", "rates": {"about": "By transition-state theory, at kT/h over the highest in free energy of the top and the two sides, with no tunnelling, diffusion or count of equivalent paths. Where two fragments meet, a constant is per site, and is to be multiplied by both coverages. The adsorbate's atoms vibrate harmonically on a rigid slab, with imaginary modes and those under 50 cm⁻¹ raised to that, which understates the entropy of what is loosely bound. They leave out the layer's own vibrations and the entropy of its arrangements. The products apart have no energy here, so no rise to them is counted.", "°C": [200, 300, 400], "forward": {"rev-vdW-DF2_zero_point_change_to_the_top_eV": -0.14, "rev-vdW-DF2_prefactor_over_the_top_at_300_°C_per_s": "6.6e+12", "log10_rate_constant_per_s": {"rev-vdW-DF2": [8.6, 9.4, 10.0], "r²SCAN+rVV10": [7.4, 8.4, 9.1], "optB88-vdW": [7.3, 8.3, 9.0], "RPBE": [7.6, 8.6, 9.3], "range": [1.3, 1.1, 1.0], "range_without_RPBE": [1.3, 1.1, 1.0]}}, "from_the_gas": {"about": "Of an ideal gas that is trapped at every collision, and then either leaves or takes this step, on 15 sites a nm². It assumes a free way to where the path begins, which may be a ready hole in the layer, so the real chance may be orders of magnitude lower.", "collisions_per_site_and_s_at_10_Pa": [4500.0, 4100.0, 3700.0], "log10_chance_per_collision_if_the_way_in_is_free": {"rev-vdW-DF2": [0.0, 0.0, 0.0], "r²SCAN+rVV10": [0.0, 0.0, 0.0], "optB88-vdW": [0.0, 0.0, 0.0], "RPBE": [-32.2, -28.8, -26.3], "range": [32.2, 28.8, 26.3], "range_without_RPBE": [0.0, 0.0, 0.0]}}}, "in_rev-vdW-DF2": {"apart": {"Ru(Me-amd)2(CO)2*": "Ru to 2 Ru; N to 1 Ru (×3); H to 1 Ru; N to 2 Ru; C to 1 Ru"}, "along_the_path": {"before": {"eV_against_the_top_on_the_structures_mesh": -0.53, "parting_C17–H18_Å": 1.12, "bonded": "Ru to 2 Ru; N to 1 Ru (×3); H to 1 Ru; N to 2 Ru; C to 1 Ru"}, "top": {"eV_against_the_top_on_the_structures_mesh": 0.0, "parting_C17–H18_Å": 1.54, "bonded": "Ru to 2 Ru; N to 1 Ru (×3); C to 1 Ru (×2); H to 1 Ru; N to 2 Ru"}, "after": {"eV_against_the_top_on_the_structures_mesh": -0.47, "parting_C17–H18_Å": 2.47, "bonded": "Ru to 2 Ru; N to 1 Ru (×3); C to 1 Ru (×2); H to 3 Ru; N to 2 Ru"}}, "at_the_top": {"bonds_to_the_slab_Å": {"Ru1–Ru(s)": [2.76, 2.77], "N6–Ru(s)": [2.15], "N12–Ru(s)": [2.18], "C17–Ru(s)": [2.25], "H18–Ru(s)": [1.64], "N21–Ru(s)": [2.12, 2.19], "N27–Ru(s)": [2.14], "C34–Ru(s)": [2.02]}, "own_bonds_Å": {"C2–N6": 1.48, "N6–C7": 1.32, "C7–C8": 1.51, "Ru1–N12": 2.19, "C7–N12": 1.4, "N12–C13": 1.48, "C17–N21": 1.46, "Ru1–C22": 2.18, "N21–C22": 1.42, "C22–C23": 1.5, "Ru1–N27": 2.17, "C22–N27": 1.38, "N27–C28": 1.48, "Ru1–C32": 1.87, "C32–O33": 1.16, "Ru1–C34": 2.01, "C34–O35": 1.21}, "bader_charge_e": -0.57, "bader_charges_e": {"Ru1": 0.73, "C2": 0.29, "N6": -1.09, "C7": 0.93, "C8": 0.02, "N12": -1.02, "C13": 0.3, "C17": 0.18, "N21": -1.0, "C22": 0.67, "C23": 0.03, "N27": -1.01, "C28": 0.31, "C32": 0.88, "O33": -1.11, "C34": 0.67, "O35": -1.09}, "work_function_eV": {"the_layer_alone": 6.2, "with_it": 5.31}, "wavenumbers_cm-1": "832i 54 67 91 96 104 123 131 132 136 152 172 180 182 203 207 216 227 236 253 270 273 277 302 306 327 339 349 366 373 391 401 410 427 439 456 483 490 519 523 528 531 555 564 603 635 783 787 833 922 938 991 995 1001 1008 1061 1067 1075 1078 1086 1092 1100 1109 1160 1210 1218 1260 1311 1347 1365 1373 1385 1393 1393 1405 1414 1417 1420 1425 1430 1436 1437 1443 1448 1479 1630 1941 1990 2932 2934 2940 2944 2960 2977 2992 3003 3008 3015 3028 3031 3037 3040 3059 3071 3104", "to_the_nearest_spectators_Å": ["H5–O(l) 2.17", "H16–O(l) 2.19", "H14–O(l) 2.39"], "structure_Å": "Ru1 0.00 0.00 2.30; C2 -3.62 2.73 2.91; H3 -4.49 2.70 2.25; H4 -3.75 1.97 3.69; H5 -3.59 3.72 3.38; N6 -2.40 2.49 2.10; C7 -1.26 2.49 2.76; C8 -1.25 2.88 4.22; H9 -0.27 2.77 4.68; H10 -1.56 3.93 4.31; H11 -1.96 2.27 4.79; N12 -0.06 2.18 2.11; C13 1.17 2.71 2.75; H14 2.02 2.38 2.14; H15 1.35 2.29 3.75; H16 1.17 3.80 2.81; C17 -3.51 -0.50 2.05; H18 -4.39 0.60 1.43; H19 -3.24 0.27 2.79; H20 -4.25 -1.19 2.48; N21 -2.29 -1.17 1.60; C22 -1.39 -1.66 2.58; C23 -1.95 -2.12 3.89; H24 -2.49 -3.08 3.73; H25 -1.18 -2.28 4.64; H26 -2.67 -1.40 4.29; N27 -0.20 -2.15 2.05; C28 0.59 -3.05 2.90; H29 0.74 -2.64 3.92; H30 1.59 -3.18 2.46; H31 0.10 -4.03 2.97; C32 0.31 0.03 4.14; O33 0.52 0.03 5.29; C34 1.95 -0.12 1.84; O35 3.04 -0.20 2.35; Ru(s) -1.42 -0.06 -0.08; Ru(s) 1.37 0.01 -0.10; Ru(s) -2.70 2.38 -0.02; Ru(s) -0.02 2.33 -0.06; Ru(s) -4.07 0.01 -0.06; Ru(s) -2.72 -2.31 -0.13; Ru(s) -0.02 -2.37 -0.07; O(l) -3.28 5.74 2.67; O(l) -0.09 5.57 2.53; O(l) 4.19 3.23 2.66"}}, "notes": ["In RPBE the reactant lies above the free molecule at this structure, so barriers and rates from that state mean little there."], "run_times": ["a search for a fragment's layers with the learned potential PET-MAD (162 atoms): 6,387 s on 16 vCPUs (Intel Xeon).", "anneals by molecular dynamics, and relaxations with a learned potential, and not DFT (118 atoms): 121 s on one shared H100.", "relaxations with a learned potential, and not DFT (118 atoms): 3 s on one shared H100.", "rev-vdW-DF2 relaxation of a slab in our DFT code, 4 runs (118 atoms): 277 to 931 s each on 16 vCPUs (AMD EPYC, Intel Xeon).", "rev-vdW-DF2 single point on a slab in our DFT code, with a search for lower electronic states, 3 runs (118 to 153 atoms): 60 to 1,641 s each on 16 vCPUs (AMD EPYC, Intel Xeon).", "a search for a fragment's poses with the learned potential PET-MAD (135 atoms): 962 s on 16 vCPUs (AMD EPYC).", "a search for a step's saddles with the learned potential PET-MAD, 4 runs (135 to 153 atoms): 494 to 2,094 s each on 16 vCPUs (AMD EPYC, Intel Xeon).", "a search for a fragment's poses among spectators with the learned potential PET-MAD (153 atoms): 1,670 s on 16 vCPUs (AMD EPYC).", "rev-vdW-DF2 search for a saddle and its ends in our DFT code, with the learned potential PET-MAD choosing the steps, 2 runs (153 atoms): 2,779 to 3,881 s each on 16 vCPUs (AMD EPYC, Intel Xeon).", "r²SCAN+rVV10 single point on a slab in our DFT code, with a search for lower electronic states, 2 runs (118 to 153 atoms): 386 to 1,070 s each on 16 vCPUs (AMD EPYC, Intel Xeon).", "optB88-vdW single point on a slab in our DFT code, with a search for lower electronic states, 2 runs (118 to 153 atoms): 151 to 173 s each on 16 vCPUs (AMD EPYC, Intel Xeon).", "RPBE single point on a slab in our DFT code, with a search for lower electronic states, 2 runs (118 to 153 atoms): 132 to 210 s each on 16 vCPUs (AMD EPYC, Intel Xeon).", "rev-vdW-DF2 force constants of an adsorbate by finite differences in our DFT code, 6 runs (153 atoms): 1,335 to 2,862 s each on 16 vCPUs (AMD EPYC, Intel Xeon)."]}